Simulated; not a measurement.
{"property": "capture of carriers at a defect's level", "host": "wurtzite AlN", "formula": "AlN", "space_group": "P6_3mc", "defect": "Hf on a site of Al next to a vacancy of N", "symbol": "Hf_Al–v_N", "level": "(0/-1)", "series": ["Capture at the levels of Hf_Al–v_N in wurtzite AlN", "Capture at the (0/-1) level of Hf_Al in wurtzite AlN, alone and with a neighbouring defect", "Capture at the (0/-1) level of v_N in wurtzite AlN, alone and with a neighbouring defect"], "method": "Every value is calculated by DFT, and not measured, in our plane-wave PAW DFT code. Each is under its method's name: the screened hybrid HSE06; DD-r²SCAN, which is r²SCAN with a share of 1/ε∞ = 0.236 of unscreened exact exchange; the middle-range hybrid HISS; or plain r²SCAN, whose gap is too narrow. The cell has 160 sites, on r²SCAN's lattice, with one mean-value k-point and smooth cutoffs centred on 480 eV (HSE06 and HISS) and 510 eV (DD-r²SCAN and r²SCAN). Each charge's start came from a search of many sites, shapes and spins in r²SCAN and HSE06, on an earlier build. HSE06 relaxed those starts. To find two states that a downhill path joins, one charge's structure is then given the other charge and relaxed. Each method relaxed both states at those spins, and followed each along the line through the minima, with closed shells kept unpolarised. Lower electronic states were searched for at both minima's structures, and not at the other points. The points take a looser SCF tolerance than the default, which moved a test's energy by under 0.2 meV. Where the carrier leaves its orbital on the defect, the difference of the two curves is extended as a straight line. Levels have Kumagai and Oba's correction (Phys. Rev. B 89, 195205), and count from that method's own band edges. The ions beyond the cell are added, as a second vibration that a point charge displaces, to the relaxation energies, Huang–Rhys factors, light, barriers and cross-sections. Cross-sections follow Alkauskas, Yan and Van de Walle (Phys. Rev. B 90, 075202), on each method's anharmonic curves. All take HSE06's electron–phonon coupling with the bands within 26 meV of the edge, uncorrected for the cell's charge, and a point charge's Sommerfeld factor at HSE06's harmonic mean mass. That analysis is by our own code. There is no spin–orbit coupling, dispersion term, vibrational entropy or narrowing of the gap by vibrations.", "lab_check": {"result": "This kind missed most of the marks that were set before it was compared with measurements. Only its levels passed. The figures are HSE06's, mostly for Si, Ge and GaN, and no gate oxide or silicon nitride was checked.", "levels": "Passed in HSE06 and DD-r²SCAN, and missed in the other two. 55 of 57 were found, and missed by 0.13 eV on average (10% of the gap), and by up to 0.67. DD-r²SCAN's missed by 0.13, HISS's by 0.18 and r²SCAN's by 0.28. Differences within a host missed by 0.14 eV, which is 90% of their mean size, though those over 0.2 eV had the right sign in 93% of pairs. The only three in oxides (Ga₂O₃ and ZnO) were all about 0.4 eV too shallow (34 to 71% of their depth). HSE06's gaps of GaN and AlN are 8% too narrow, and the other hybrids' 5 to 16% too wide. Oxides' gaps may be further off.", "relaxation_energies": "Missed. 20 were too large by 0.17 eV on average (53% of the measured mean), as an offset and not a factor, and the other hybrids' were larger still. In GaN about 0.07 eV of that comes from how the measured ones are defined. Changes within a host were good to 28%, and those over 0.1 eV had the right sign in 96% of pairs. Ten phonon energies were 37% too low, largely as they leave out the ions beyond the cell.", "light": "Missed. All 16 energies were too low, by 0.45 eV on average (17%; DD-r²SCAN's missed by 12% and HISS's by 11%) and by up to 1.3 in ZnO, though changes over 0.2 eV within a host all had the right sign. Ten widths in GaN were within 11% on average, but their order was unreliable.", "cross_sections": "Missed badly. 30 of 44 got a value. The 16 that release under three times their relaxation energy were off by a median factor of 10, and by up to 10⁵. The other 14 were off by a median factor of about 6,000, and by up to 10¹⁰ or more, nearly all too low, as were all 7 at attractive centres.", "barriers": "Missed. The cross-sections' own had a value for only 11, which missed by 0.02 eV on average, or as much as their size. Of the 16 classical barriers on the curves, 8 were under 0.1 eV, and the rest were 0.12 to 2.3 eV. So a high barrier or a small cross-section here doesn't show that the real capture is slow."}, "known_error": "A random sample, of 69 levels of 25 defects, was repeated in HSE06 in a cell about twice as large, at one k-point. In gaps over 2 eV the levels moved by 0.3% of the gap on average, the relaxation energies by 1.5% of their mean and the barriers by 5% of theirs. In narrower gaps those were 1.3%, 7% and 27%, the last mostly in a few cases. Cross-sections typically moved under twofold, but at worst by over 10⁵ (in Ge). By the later, fuller set of those repeats, about one in nine distances between the minima, and one in seven Huang–Rhys factors, moved by 10% or more. Searching 26 crossings in all coordinates changed their barriers by about 20% of their mean, and lowered 5 by over 0.1 eV. In a small cell, VASP's HSE06 repeated 172 sums of the two relaxation energies to 0.3% of their mean in the wider gaps, and to 0.5% in the narrower. In one more it ended in another electronic state, and was 55% higher. A barrier that rests on an extended curve is rough. Searching 61 defects again, with three times the random moves, found a lower state at 7 of their 183 stable charges (4%).", "definitions": "Q is the mass-weighted distance along the straight line from the higher charge's minimum (x = 0) to the lower's (x = 1). A charge's relaxation energy is its energy at the other's structure above its own minimum. Its phonon energy is from the cell's curvature along Q about that minimum, and its Huang–Rhys factor counts the phonons in its relaxation. A barrier on the curves is the least classical energy at which the two states meet, with the carrier at its band's edge. Tunnelling or a crossing off the line can make a real activation energy far lower, and a repulsive centre's field adds to it. Marcus's is (released − λ)²/4λ, for the mean relaxation energy λ, where the two are within twofold. A capture is inverted if it releases more than the final charge's relaxation energy. Light's energies are vertical ones, between the level and that band's edge. They're given where they lie in the gap and both charges keep the carrier on the defect, and don't show that it glows. A width is at half height, for a Gaussian. It takes one vibration along the line for all those in the cell, and so is narrower than they would give wherever soft and stiff ones both take part. A cross-section is for direct capture by many phonons alone, into one final structure, and is the coefficient over √(3kT/m), with the density-of-states mass. It leaves out capture through excited or hydrogen-like states, other vibrations, Auger capture and light, so a real one can be far larger. The carrier is taken to be in its band, though many oxides trap holes by themselves. A host's atom between the sites, with an empty site beside it, has sometimes just swung aside by about 1 Å, with its bonds whole. A small v is a vacancy.", "notes_with_values_in_HSE06_unless_they_name_another_method": ["Some of these results are doubtful; see the notes after them."], "band_gap_eV": {"HSE06": 5.59, "DD-r²SCAN": 6.65, "HISS": 6.62, "r²SCAN": 4.91}, "level_above_valence_band_eV": {"HSE06": 4.28, "DD-r²SCAN": 4.88, "HISS": 4.86, "r²SCAN": 3.75}, "distance_between_the_minima_u½Å": {"HSE06": 1.26, "DD-r²SCAN": 1.26, "HISS": 1.27, "r²SCAN": 1.25}, "longest_move_of_an_atom_Å": {"HSE06": 0.1, "DD-r²SCAN": 0.1, "HISS": 0.1, "r²SCAN": 0.1}, "part_of_each_relaxation_energy_from_ions_beyond_the_cell_eV": 0.2, "states": [{"charge": 0, "net_spin_μB": 2, "structure_in_HSE06": "One Hf lies on a 4-fold site of Al, with 4 N at 2.08 to 2.89 Å. A 4-fold site of N is empty, 1.66 Å from the Hf.", "relaxation_energy_eV": {"HSE06": 0.7, "DD-r²SCAN": 0.72, "HISS": 0.75, "r²SCAN": 0.68}, "phonon_energy_meV": {"HSE06": 51, "DD-r²SCAN": 52, "HISS": 53, "r²SCAN": 51}, "Huang_Rhys_factor": {"HSE06": 12.0, "DD-r²SCAN": 12.0, "HISS": 12.0, "r²SCAN": 11.0}}, {"charge": -1, "net_spin_μB": 1, "structure_in_HSE06": "One Hf lies on a 4-fold site of Al, with 4 N at 2.09 to 2.93 Å. A 4-fold site of N is empty, 1.63 Å from the Hf.", "relaxation_energy_eV": {"HSE06": 0.68, "DD-r²SCAN": 0.71, "HISS": 0.73, "r²SCAN": 0.67}, "phonon_energy_meV": {"HSE06": 51, "DD-r²SCAN": 53, "HISS": 53, "r²SCAN": 51}, "Huang_Rhys_factor": {"HSE06": 11.0, "DD-r²SCAN": 11.0, "HISS": 12.0, "r²SCAN": 11.0}}], "electron_capture": {"reaction": "Hf_Al–v_N(0) + e⁻ → Hf_Al–v_N(-1)", "centre": "neutral", "energy_released_eV": {"HSE06": 1.32, "DD-r²SCAN": 1.77, "HISS": 1.76, "r²SCAN": 1.16}, "barrier_rests_on_an_extended_curve_in": "HSE06, DD-r²SCAN, HISS and r²SCAN", "Marcus's_barrier_eV": {"HSE06": 0.15, "DD-r²SCAN": 0.39, "HISS": 0.35, "r²SCAN": 0.09}, "emitted_light_eV": {"HSE06": 0.64, "DD-r²SCAN": 1.06, "HISS": 1.03, "r²SCAN": 0.49}, "its_width_at_0_K_eV": {"DD-r²SCAN": 0.51, "HISS": 0.52}, "absorbed_light_that_frees_the_carrier_eV": {"HSE06": 2.01, "DD-r²SCAN": 2.49, "HISS": 2.5, "r²SCAN": 1.84}, "direct_multiphonon_cross_section_at_300_K_cm²": {"HSE06": 1.3e-18, "DD-r²SCAN": 1.8e-20, "HISS": 3.6e-20, "r²SCAN": 3.5e-18}, "its_range_among_the_hybrids_in_decades": 1.9, "in_HSE06": {"coupling_eV_per_u½Å": 0.0031, "coupling_taken_at": "Hf_Al–v_N(-1)", "Sommerfeld_factor_at_300_K": 1.0, "coefficient_at_300_K_cm³_per_s": 2.9e-11, "cross_section_cm²": {"150 K": 1.4e-18, "450 K": 1.7e-18}, "its_activation_energy_near_300_K_eV": 0.01}}, "hole_capture": {"reaction": "Hf_Al–v_N(-1) + h⁺ → Hf_Al–v_N(0)", "centre": "attractive", "energy_released_eV": {"HSE06": 4.28, "DD-r²SCAN": 4.88, "HISS": 4.86, "r²SCAN": 3.75}, "barrier_on_the_curves_eV": {"HSE06": "over 2.5", "DD-r²SCAN": "over 2.5", "HISS": "over 2.5", "r²SCAN": "over 2.5"}, "Marcus's_barrier_eV": {"HSE06": "over 2.5", "DD-r²SCAN": "over 2.5", "HISS": "over 2.5", "r²SCAN": "over 2.5"}, "emitted_light_eV": {"HSE06": 3.58, "DD-r²SCAN": 4.15, "HISS": 4.11, "r²SCAN": 3.07}, "its_width_at_0_K_eV": {"HSE06": 0.52, "DD-r²SCAN": 0.53, "HISS": 0.54, "r²SCAN": 0.51}, "absorbed_light_that_frees_the_carrier_eV": {"HSE06": 4.95, "DD-r²SCAN": 5.59, "HISS": 5.59, "r²SCAN": 4.42}, "doubts_on_the_cross_section": "In HSE06 the capture releases over three times its relaxation energy, where one vibration gives far too little, and other routes usually take over. An attractive centre often captures much faster through its hydrogen-like states.", "direct_multiphonon_cross_section_at_300_K_cm²": {"HSE06": "under 1e-24", "DD-r²SCAN": "under 1e-24", "HISS": "under 1e-24", "r²SCAN": "under 1e-24"}, "in_HSE06": {"coupling_eV_per_u½Å": 0.0041, "coupling_taken_at": "Hf_Al–v_N(-1)", "Sommerfeld_factor_at_300_K": 16.0}}, "agreement_between_methods": {"the_level_lies": {"in the gap's upper half": "HSE06, DD-r²SCAN, HISS and r²SCAN"}, "the_lower_barrier_on_the_curves_is": {"the electron's": "HSE06, DD-r²SCAN, HISS and r²SCAN"}, "the_electron's_capture_is": {"inverted": "HSE06, DD-r²SCAN, HISS and r²SCAN"}, "the_hole's_capture_is": {"inverted": "HSE06, DD-r²SCAN, HISS and r²SCAN"}, "range_of_λ_among_the_hybrids_as_percent_of_its_mean": 7}, "atoms_in_HSE06": {"orbital_that_takes_the_carrier": "By Löwdin's projections at x = 0.5 and one k-point, which can make like atoms differ, it has 36% on Hf1 (mostly d), 16% on Al3 (mostly p) and 8% on Al2 (mostly p), and 3% on the half of the atoms that is furthest from the defect.", "bonds_and_near_distances_that_change_most_Å_from_0_to_-1": ["Al1–Al2 3.105 → 2.955", "Al1–Hf1 2.914 → 2.830", "Al3–Hf1 2.842 → 2.763", "Al4–N9 1.915 → 1.980", "N3–Hf1 2.117 → 2.175", "N8–Al2 1.912 → 1.957", "N7–Al1 1.912 → 1.956", "Al5–N4 1.926 → 1.891", "N5–Al3 1.891 → 1.926"], "shortest_distances_between_a_vacancy's_neighbours_Å": ["Al–Hf 2.84 → 2.76 (3.07 in the perfect crystal)", "Al–Hf 2.91 → 2.83 (3.11 in the perfect crystal)", "Al–Hf 2.92 → 2.84 (3.11 in the perfect crystal)", "Al–Al 3.10 → 2.96 (3.11 in the perfect crystal)", "Al–Al 3.07 → 3.03 (3.07 in the perfect crystal)", "Al–Al 3.07 → 3.07 (3.07 in the perfect crystal)"], "columns": "atom | place at x = 0, in Å from the defect's middle | move to x = 1, in Å | moments at x = 0 and 1, in μB | Bader charges likewise", "nearest_atoms": ["Hf1 | -0.69 0.40 0.21 | 0.02 -0.02 -0.03 | 0.72 0.35 | 1.67 1.50", "Al1 | 2.21 0.51 0.38 | -0.07 -0.05 0.03 | 0.19 0.12 | 1.79 1.74", "Al2 | 0.66 -2.18 0.38 | 0.01 0.07 0.06 | 0.18 0.11 | 1.79 1.65", "Al3 | 0.71 -0.41 -2.12 | -0.02 0.03 0.03 | 0.18 0.05 | 1.82 1.57", "N1 | -0.84 2.42 -0.26 | 0.00 0.01 0.00 | 0.03 0.02 | -2.31 -2.33", "N2 | -2.52 -0.48 -0.26 | -0.01 -0.01 0.00 | 0.03 0.02 | -2.31 -2.33", "N3 | -0.85 0.49 2.32 | -0.01 0.01 0.03 | 0.03 0.00 | -2.34 -2.37", "N4 | -0.89 0.51 -2.67 | -0.03 0.02 -0.05 | 0.06 0.01 | -2.49 -2.50", "Al4 | 0.72 -0.41 2.85 | 0.00 -0.01 -0.08 | 0.06 0.01 | 2.48 2.47", "N5 | 0.70 -2.20 -2.72 | 0.00 0.01 -0.02 | 0.02 0.01 | -2.49 -2.50", "N6 | 0.70 -2.23 2.30 | 0.00 -0.05 0.07 | 0.05 0.01 | -2.50 -2.52", "N7 | 2.28 2.33 -0.21 | 0.00 -0.02 0.01 | 0.05 0.05 | -2.50 -2.50", "N8 | -0.88 -3.13 -0.21 | 0.01 0.01 0.01 | 0.05 0.06 | -2.50 -2.50", "Al5 | -0.86 0.50 -4.60 | -0.01 0.00 -0.01 | 0.01 0.00 | 2.48 2.48", "N9 | 0.70 -0.41 4.76 | 0.00 0.00 -0.01 | 0.00 0.00 | -2.48 -2.48"]}, "curves_in_HSE06": {"columns": "x | Q in u½Å | the cell's energy in eV above its own minimum, of Hf_Al–v_N(0) | of Hf_Al–v_N(-1). Brackets mark a point that the curve leaves out, as one charge's electrons are changing their state there or before it, and a dash one that wasn't obtained.", "points": ["-2.35 | -2.95 | 2.592 | –", "-1.71 | -2.15 | 1.396 | –", "-1.11 | -1.40 | 0.597 | –", "-0.53 | -0.67 | 0.138 | (0.915)", "0.00 | 0.00 | 0.000 | (0.478)", "0.25 | 0.31 | 0.031 | 0.273", "0.50 | 0.63 | 0.123 | 0.122", "0.75 | 0.94 | 0.278 | 0.031", "1.00 | 1.26 | 0.496 | 0.000", "1.53 | 1.93 | 1.172 | 0.145", "2.08 | 2.62 | 2.175 | 0.608", "2.63 | 3.31 | 3.497 | 1.408", "3.19 | 4.02 | 5.205 | 2.609"]}, "host_crystal": {"primitive_cell_Å": ["3.1071 0.0000 0.0000", "-1.5536 2.6908 0.0000", "0.0000 0.0000 4.9789"], "supercell_matrix": [[-4, 0, 0], [1, -2, 2], [2, 5, 0]], "nearest_image_Å": 12.4, "means_over_directions_in_r²SCAN": {"optical_permittivity": 4.24, "static_permittivity": 8.23, "mean_longitudinal_optical_phonon_meV": 113}, "masses_of_one_band_and_valley_in_HSE06": {"electron": {"density_of_states": 0.3, "harmonic_mean": 0.3}, "hole": {"density_of_states": 1.6, "harmonic_mean": 0.64}}}, "notes_on_the_results": {"notes_with_values_in_HSE06_unless_they_name_another_method": ["In HSE06 the carrier changes its orbital on the defect between the minima. The curves keep to one orbital, so barriers beyond that change are less sure."]}, "run_times": ["HSE06 relaxation and search for lower electronic states in our DFT code, 3 runs (159 atoms): 17 to 22 s each on one H100.", "HSE06 in our DFT code: both charges' relaxations, the points of both curves, and the searches for lower electronic states (159 atoms): 161 s on one H100.", "HSE06 relaxation of the perfect supercell, and band edges in the primitive cell, in our DFT code (160 atoms): 16 s on one H200.", "HSE06 electron–phonon couplings with the band edges in our DFT code (159 atoms): 105 s on one H100.", "DD-r²SCAN in our DFT code: both charges' relaxations, the points of both curves, and the searches for lower electronic states (159 atoms): 217 s on one H100.", "DD-r²SCAN relaxation of the perfect supercell, and band edges in the primitive cell, in our DFT code (160 atoms): 17 s on one H200.", "HISS in our DFT code: both charges' relaxations, the points of both curves, and the searches for lower electronic states (159 atoms): 289 s on one H100.", "HISS relaxation of the perfect supercell, and band edges in the primitive cell, in our DFT code (160 atoms): 34 s on one H200.", "r²SCAN in our DFT code: both charges' relaxations, the points of both curves, and the searches for lower electronic states (159 atoms): 687 s on 32 vCPUs (Intel Xeon 6975P-C).", "r²SCAN relaxation of the perfect supercell, and band edges in the primitive cell, in our DFT code (160 atoms): 12 s on one H200."]}